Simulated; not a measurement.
{"material": "amorphous Ta₅₇Nb₂₅Ti₁₈ oxide", "family": "optical oxide films and glasses", "design": {"base": "Ta", "second": "Nb", "second_percent": 25, "third": "Ti", "third_percent": 18, "fourth": null, "fourth_percent": 0}, "nominal_atomic_percent": {"Nb": 7.33, "O": 70.67, "Ta": 16.72, "Ti": 5.28}, "method": "One cell of this glass, which learned potentials quenched from the melt and DFT then relaxed. One cell's values scatter about the glass's. Springs kept the hot anions from pairing. So fast a quench leaves more disorder than a real glass has, and the composition may really crystallise or unmix. VASP then calculated the cells in r²SCAN+rVV10 at one k-point, without spin. A cell counts as relaxed if no force is over 0.15 eV/Å. A learned potential proposes how the ions follow a strain or a field, and directions in which it slides are pinned. That can leave one cell's modulus a fifth too high. The moduli are Voigt's averages, an upper bound. Neighbours are counted within 1.32 times the cation's usual distance to its three nearest anions, and their means are over the cations. The mean bond length averages each kind of bond's median. The formation energy is from the elements' crystals and molecules, whose runs had their own cutoff and k-meshes, with no correction. The electrons' responses are plain r²SCAN's. The spectrum is of independent electrons on a finer mesh, with the empty bands raised by HSE06's shift. Tauc's line is fitted where α is 30,000 to 200,000 per cm, and no gap is given where it ends well below the cells' lowest transitions. The index is at 633 nm, from ε∞ in a finite field, with that spectrum's dispersion.", "check_against_measurements": {"summary": "Against measurements on dense films and bulk glasses of oxides and oxynitrides, this method's mean error, and its root-mean-square error in a change, were: density 1% low and 5% (45 cases); Young's modulus 18% low and 21% (29 cases); index 1% high and 3% (34 cases); dielectric constant κ 3% low and 37% (76 cases); Tauc gap 13% low and 23% (31 cases, and 1 with no value). Over amorphous materials of all sorts, they were 1% high and 2% for 50 bond lengths, and 1% high and 13% for 53 coordination numbers. No formation energy or thermal conductivity was compared.", "properties": {"density": {"bar": "met", "least_change_taken_as_resolved": "12%"}, "Young's modulus": {"bar": "missed, with an error in a change of 21% (23% among films), against a bar of 11% and 64% for predicting no change", "least_change_taken_as_resolved": "26%"}, "refractive index": {"bar": "missed, with an error in a change of 4.1% among films, against a bar of 3.5% and 19% for predicting no change", "least_change_taken_as_resolved": "7%"}, "dielectric constant κ": {"bar": "missed, with an error in a change of 37% (45% among films), against a bar of 15% and 90% for predicting no change", "least_change_taken_as_resolved": "57%"}, "Tauc gap": {"bar": "missed, with an error in a change of 23%, against a bar of 9% and 39% for predicting no change", "least_change_taken_as_resolved": "26%"}, "mean bond length": {"bar": "missed, with an error in a change of 2.7% among films, against a bar of 2% and 22% for predicting no change", "least_change_taken_as_resolved": "4%"}, "mean coordination number": {"bar": "missed, with an error in a change of 13% (15% among films), against a bar of 10% and 69% for predicting no change", "least_change_taken_as_resolved": "17%"}}}, "atoms_in_the_cell": {"Nb": 7, "O": 70, "Ta": 17, "Ti": 5}, "density_g_per_cm3": 6.091, "youngs_modulus_gpa": 76.926, "mean_coordination": 5.621, "mean_bond_length_angstrom": 1.953, "formation_energy_ev_per_atom": -3.004, "static_dielectric_constant": 21.466, "refractive_index": 2.155, "tauc_gap_ev": 4.308, "bulk_modulus_gpa": 67.272, "shear_modulus_gpa": 29.374, "electronic_dielectric_constant": 4.422, "hse06_gap_between_levels_at_gamma_ev": 4.421, "failures": [], "structure_from_the_learned_potential": {"cubic_cell_side_angstrom": 11.261, "positions_angstrom": {"Nb": [[8.927, 5.662, 3.108], [6.302, 8.284, 4.337], [2.211, 5.709, 4.827], [4.666, 4.718, 2.222], [5.632, 9.644, 8.078], [8.485, 1.864, 0.085], [2.612, 7.628, 7.99]], "O": [[3.387, 10.121, 4.619], [5.546, 8.592, 0.393], [5.861, 6.782, 5.637], [0.003, 3.299, 8.12], [7.156, 10.795, 7.668], [6.496, 10.906, 1.303], [7.485, 3.023, 5.34], [3.755, 5.325, 4.02], [7.219, 8.713, 2.413], [7.866, 0.781, 4.191], [3.243, 5.452, 1.234], [8.08, 1.459, 1.915], [1.785, 5.825, 8.715], [1.151, 0.976, 2.525], [2.828, 8.274, 1.421], [5.321, 3.538, 1.014], [8.221, 9.58, 4.431], [3.892, 10.637, 2.152], [1.262, 1.861, 10.291], [6.216, 4.347, 6.996], [4.201, 10.697, 7.274], [0.027, 5.785, 6.749], [6.003, 1.048, 6.019], [8.556, 3.836, 2.816], [5.911, 6.057, 1.522], [10.664, 8.362, 5.316], [6.816, 8.14, 8.393], [5.995, 10.452, 3.947], [0.819, 3.42, 1.899], [3.008, 1.273, 4.611], [9.676, 3.322, 11.019], [8.519, 0.453, 10.185], [5.558, 1.718, 3.21], [9.279, 9.452, 8.876], [10.531, 1.205, 0.767], [4.441, 1.118, 11.128], [8.195, 1.89, 7.897], [0.73, 4.482, 10.466], [1.32, 8.502, 9.137], [8.645, 5.309, 5.407], [10.531, 6.102, 3.896], [0.532, 9.854, 0.377], [4.328, 8.171, 8.01], [1.912, 7.332, 3.944], [6.198, 9.262, 6.028], [6.98, 2.708, 10.702], [10.115, 11.121, 3.525], [10.692, 0.528, 8.452], [4.679, 8.1, 3.555], [8.756, 6.557, 1.545], [9.859, 6.156, 9.122], [3.298, 7.141, 10.072], [8.889, 7.331, 6.973], [5.383, 2.335, 8.631], [1.444, 3.914, 4.613], [9.298, 10.2, 1.476], [2.139, 9.092, 6.814], [1.128, 6.85, 0.123], [1.042, 9.688, 2.952], [7.858, 7.386, 10.585], [3.399, 3.101, 2.603], [9.161, 10.948, 6.385], [0.684, 10.945, 5.633], [3.602, 4.002, 10.249], [6.075, 4.305, 3.75], [3.22, 9.905, 10.772], [2.753, 6.337, 6.464], [7.42, 6.648, 3.814], [5.667, 10.413, 9.765], [2.087, 1.065, 7.433]], "Ta": [[1.804, 8.626, 10.98], [0.034, 5.115, 8.585], [10.342, 10.183, 5.143], [4.896, 10.414, 0.275], [6.755, 5.173, 5.383], [4.994, 2.718, 10.474], [2.593, 10.85, 6.256], [6.969, 7.477, 0.956], [2.734, 8.871, 3.134], [6.614, 2.408, 7.157], [1.957, 2.459, 3.443], [0.223, 2.875, 0.263], [11.155, 10.905, 1.841], [7.252, 2.496, 3.538], [2.454, 5.61, 10.75], [7.879, 10.653, 2.626], [8.585, 7.758, 8.815]], "Ti": [[7.227, 10.836, 5.69], [0.79, 1.657, 8.517], [8.942, 0.042, 8.414], [10.043, 6.648, 5.755], [4.491, 0.257, 3.628]]}}, "structure_relaxed_by_dft": {"cubic_cell_side_angstrom": 11.151, "positions_angstrom": {"Nb": [[9.238, 5.593, 3.081], [6.313, 8.19, 4.3], [1.898, 5.728, 4.686], [4.667, 4.755, 2.33], [5.508, 9.449, 7.954], [8.379, 1.807, 11.134], [2.475, 7.418, 7.899]], "O": [[3.423, 10.101, 4.61], [5.508, 8.48, 0.4], [5.861, 6.642, 5.361], [11.098, 3.131, 8.021], [7.084, 10.587, 7.597], [6.386, 10.808, 1.283], [7.381, 3.118, 5.338], [3.484, 5.354, 3.873], [7.156, 8.655, 2.458], [7.777, 0.936, 4.154], [3.404, 5.552, 1.174], [7.922, 1.529, 1.839], [1.769, 5.605, 8.673], [1.11, 1.218, 1.909], [2.738, 8.204, 1.378], [5.349, 3.58, 1.075], [8.17, 9.606, 4.402], [3.841, 10.575, 2.107], [1.32, 1.76, 10.227], [6.604, 4.498, 7.191], [4.127, 10.538, 7.234], [11.131, 5.774, 6.839], [5.961, 1.139, 6.052], [8.521, 3.892, 2.679], [6.008, 6.073, 1.698], [10.353, 8.31, 5.484], [6.626, 7.871, 8.285], [5.958, 10.464, 3.913], [0.607, 3.646, 1.962], [2.842, 1.295, 4.341], [9.676, 3.159, 10.793], [8.298, 0.276, 10.088], [5.465, 1.848, 3.197], [9.149, 9.092, 8.508], [10.236, 1.067, 0.653], [4.429, 1.103, 11.052], [8.136, 1.84, 7.951], [0.75, 4.305, 10.449], [1.143, 8.295, 8.994], [9.04, 4.91, 5.099], [10.913, 6.04, 3.949], [0.382, 9.661, 0.306], [4.188, 7.997, 7.837], [1.92, 7.512, 4.017], [6.126, 9.174, 5.943], [6.942, 2.785, 10.529], [10.059, 0.014, 3.476], [10.598, 0.335, 8.489], [4.677, 8.103, 3.458], [8.811, 6.62, 1.648], [9.635, 5.877, 9.055], [3.176, 7.086, 9.939], [8.381, 6.608, 6.786], [5.291, 2.436, 8.555], [1.366, 3.824, 4.583], [9.161, 10.02, 1.533], [2.035, 8.948, 6.736], [1.039, 6.728, 0.179], [1.123, 9.832, 2.9], [7.861, 7.292, 10.479], [3.292, 3.208, 2.473], [9.047, 11.035, 6.314], [0.629, 10.849, 5.583], [3.551, 3.953, 10.225], [6.124, 4.439, 3.808], [3.104, 9.818, 10.603], [2.54, 6.215, 6.337], [7.939, 6.721, 4.089], [5.595, 10.265, 9.633], [2.076, 1.02, 7.386]], "Ta": [[1.718, 8.49, 10.819], [11.147, 4.884, 8.636], [10.138, 10.144, 5.09], [4.802, 10.283, 0.213], [7.135, 5.222, 5.513], [4.966, 2.732, 10.439], [2.492, 10.667, 6.211], [6.989, 7.447, 0.991], [2.813, 8.862, 3.072], [6.634, 2.513, 7.202], [1.833, 2.545, 3.259], [0.261, 2.633, 0.409], [11.003, 10.754, 1.774], [7.163, 2.646, 3.461], [2.396, 5.518, 10.702], [7.74, 10.672, 2.614], [8.376, 7.428, 8.653]], "Ti": [[7.103, 10.862, 5.652], [0.771, 1.522, 8.488], [8.83, 11.021, 8.365], [9.948, 6.51, 5.732], [4.408, 0.363, 3.557]]}}, "run_times": ["melt and quench on the learned potential PET-MAD-S 1.6 (with VASP's single points, to correct its pressure), 6 runs (99 to 102 atoms): 5,279 to 7,673 s each on 4 vCPUs (AMD EPYC, Intel Xeon).", "r²SCAN+rVV10 relaxation in VASP, 6 runs (99 to 102 atoms): 661 to 2,854 s each on 16 vCPUs (AMD EPYC, Intel Xeon).", "r²SCAN response to a field in VASP, 4 runs (99 to 102 atoms): 1,541 to 3,565 s each on 16 vCPUs (AMD EPYC, Intel Xeon).", "r²SCAN response to a field in VASP (again, by damped steps, as the Born charges had missed their sum rule), 2 runs (99 atoms): 5,149 to 5,760 s each on 16 vCPUs (AMD EPYC).", "r²SCAN+rVV10 force constants in VASP, 4 runs (99 to 102 atoms): 841 to 1,214 s each on 16 vCPUs (AMD EPYC, Intel Xeon).", "r²SCAN+rVV10 elastic constants in VASP, 6 runs (99 to 102 atoms): 1,514 to 1,908 s each on 16 vCPUs (AMD EPYC).", "HSE06 levels in VASP, 4 runs (99 to 102 atoms): 277 to 630 s each on 16 vCPUs (AMD EPYC, Intel Xeon).", "r²SCAN optical spectrum in VASP, 4 runs (99 to 102 atoms): 942 to 1,025 s each on 16 vCPUs (AMD EPYC)."]}